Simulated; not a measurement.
{"formula": "Zn4Si2O7(OH)2·H2O", "space_group": "Imm2", "property": "band gap under pressure", "method": {"name": "r²SCAN, from cells of slightly less and more volume with the shape and atoms relaxed, at 0 K", "program": "dft", "known_error": "In our tests of r²SCAN on nine mostly stiff crystals without moments, the gap's dE/d ln V was on average 1.0 eV from the measured one and its dE/dP 7 meV per GPa, though a soft crystal's error per GPa can be many times that."}, "notes": ["The remaining notes are on the crystal's structure and ground state.", "The gap in r²SCAN is typically 20 to 30% too narrow, by our tests."], "caution": "Some of these results are doubtful; see the notes after them.", "structure": {"cell": {"a": 8.423, "b": 10.719, "c": 5.089}, "sites": [["Zn", "8e", 0.2029, 0.1623, 0], ["H", "4c", 0.3778, 0, 0.1736], ["H", "4c", 0.411, 0, 0.6481], ["Si", "4d", 0, 0.1465, 0.507], ["O", "2a", 0, 0, 0.5937], ["O", "2b", 0, 0.5, 0.0269], ["O", "4c", 0.3042, 0, 0.0276], ["O", "4d", 0, 0.165, 0.191], ["O", "8e", 0.1599, 0.2061, 0.6343]], "relaxed_in": "r²SCAN", "starting_structure": "a measured one from the Crystallography Open Database"}, "values": {"gap_slope_with_pressure_meV_per_GPa": 24.8, "gap_slope_with_log_volume_eV": -2.1, "least_direct_gap_slope_with_log_volume_eV": -2.02, "hydrostatic_bulk_modulus_GPa": 84.4}, "measured": ["The measured bulk modulus is 74 ± 3 GPa, at room temperature, from the elastic constants, on a single crystal (Li and Bass, Minerals, 2020).", "Crystals usually soften as they warm, so a modulus that is measured at room temperature tends to lie below the true one at 0 K.", "Measured: bulk modulus 74.2 GPa (hemimorphite, single crystal, 298 K, adiabatic, Hashin-Shtrikman average from single-crystal moduli, Brillouin spectroscopy).", "Measured: bulk modulus 74 GPa (hemimorphite, single crystal, 298 K, adiabatic, Voigt-Reuss-Hill average from single-crystal moduli, Brillouin spectroscopy)."], "ground_state": {"method": "r²SCAN", "program": "dft", "energy_above_hull_meV_per_atom": 14, "band_gap_eV": 3.84, "magnetic_order": "none"}, "notes_on_the_results": {"notes": ["With 2% less and more volume (steps of 0.02 in ln V), and the shape and atoms relaxed, the pressure changes by +1.75 and −1.63 GPa, which is a bulk modulus of 84.4 GPa. Each 1% of volume changes a by 0.38%, b by 0.17% and c by 0.44%.", "The r²SCAN gap changes by +40 meV when squeezed and by −44 meV when stretched, so dE/d ln V is −2.10 eV and dE/dP is 24.8 meV per GPa.", "The least direct gap changes by +38 meV when squeezed and by −43 meV when stretched, so its dE/d ln V is −2.02 eV and its dE/dP is 23.9 meV per GPa.", "Its elastic constants didn't settle whether the structure is mechanically stable, and these results are for it with its symmetry kept."]}, "run_times": {"this_property": ["r²SCAN relaxation in a fixed cell, 6 runs (20 atoms, 192 k-points): from 13 s (2 steps) to 25 s (6 steps) on 16 vCPUs (AMD EPYC), summing to 1.9 min.", "r²SCAN single point with band energies, 3 runs (20 atoms, 45 k-points, bands at 37 k-points): 20 s each on 4 vCPUs (AMD EPYC), summing to 60 s.", "Together these used 34 vCPU-minutes."]}}